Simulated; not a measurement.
{"formula": "EuSi", "space_group": "Cmcm", "property": "electric field gradients and quadrupole couplings", "method": {"name": "r²SCAN", "program": "dft", "known_error": "In our tests on 74 crystals, none a known magnet or with a U, 83 quadrupole couplings lay typically 10% from the measured ones, but small ones can be far off, and in four salts with nearly degenerate d orbitals Fe's Mössbauer splittings were mostly 1.6 to 3 times too large."}, "notes": ["The gradients are for atoms at rest. Vzz is the tensor's principal value of largest size. A coupling is the size of eQVzz/h, for the isotope's tabulated quadrupole moment Q (Stone, IAEA, INDC(NDS)-0833, 2021).", "Spin–orbit coupling is left out, which can move the gradients at and beside Eu. In our tests it moved some heavy elements' by next to nothing, and Bi's in Bi₂Se₃ by over half.", "We haven't compared a gradient at Eu with measurement, so the known error doesn't cover it.", "The gradients are those of the magnetic state, whose order, uneven filling of the orbitals or slight distortion can give a site a gradient or an asymmetry that the structure's symmetry forbids. Where it makes a site's atoms differ, the largest is given. An NQR line leaves out the hyperfine field of that order, which would split it.", "The remaining notes are on the crystal's structure and ground state.", "r²SCAN puts Eu's filled 4f levels too high, which narrows the gap of a compound of divalent Eu or closes it, and its volume can be 5% too small.", "r²SCAN can choose the wrong magnetic order in a metal."], "caution": "Some of these results are doubtful; see the notes after them.", "values": {"sites": {"Eu": {"Vzz_1e21_V_per_m2": -2.49, "asymmetry": 0.28, "Vzz_axis": "along c", "isotope": "151Eu", "quadrupole_coupling_size_MHz": 54.4, "highest_NQR_line_MHz": 16.1}, "Si": {"Vzz_1e21_V_per_m2": -2.81, "asymmetry": 0.93}}}, "structure": {"cell": {"a": 4.577, "b": 11.075, "c": 3.937}, "sites": [["Eu", "4c", 0, 0.1419, 0.25], ["Si", "4c", 0, 0.4345, 0.25]], "relaxed_in": "r²SCAN", "starting_structure": "a calculated one from the Materials Project"}, "ground_state": {"method": "r²SCAN", "program": "dft", "energy_above_hull_meV_per_atom": 0, "magnetic_order": "ferromagnetic"}, "notes_on_the_results": {"notes": ["At Si, a coarser mesh of k-points may change the gradient by up to a quarter, or by 0.04 × 10²¹ V/m² where it is small.", "Where the asymmetry is near 1, Vzz's sign and axis say little."]}, "run_times": {"this_property": ["r²SCAN single point with electric field gradients, 2 runs (4 atoms, spin-polarised): 64 s (4,080 k-points) and 2.5 min (10,164 k-points) on 16 vCPUs (AMD EPYC)."]}}